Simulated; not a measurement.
{"material": "amorphous SiO₂/largely crystalline HfO₂ with an oxide layer of 75% Li and 25% Pb", "family": "dipole layers between amorphous silica and largely crystalline hafnia", "design": {"dopant": "Li", "codopant": "Pb", "share": 25}, "added_cations_1e14_per_cm2": {"Li": 5.44, "Pb": 1.81}, "method": "Learned potentials made this structure. NEP89 quenched the two films, and PET-MAD relaxed them, and then, with every mass set to 25 u, melted the middle of the stack at 5000 K, held it at 3200 K for 4.5 ps, cooled it to 1400 K in 9 ps and then to 100 K, and relaxed it. r²SCAN at 500 eV (PAW, Γ point, dipole correction) then relaxed it for up to 12 steps, towards 0.12 eV/Å. Atoms tagged 0 stayed where the potentials put them, and those tagged 2 moved as one body. The undoped stacks' and crystalline oxides' values were calculated beforehand in the DFT code, with the same PAW files. A threshold shift is the vacuum step of a blank, which is the same stack with a layer of HfO₂, less this stack's.", "check_against_measurements": "This method missed its check: for six elements, differences between mean shifts were 0.32 V off, where 0.25 was allowed and predicting no change gives 0.44. That supports a large change's direction, and not its size. The other quantities are unchecked. No measured shift was compared for Li. No measured shift was compared for Pb.", "limits": "There is no silicon channel, gate metal or fixed charge, and the layer was put at the interface by hand. The potentials have no explicit long-range electrostatics. PET-MAD's energies favour large dipoles more than r²SCAN's do, so it probably exaggerates differences between layers. The slab's free faces can set its gap. The melt's height is fixed by an assumed volume for each oxide, which the added thickness mostly repeats.", "note": "This is one small glass. Its step scatters from glass to glass by 0.6 to 1.2 V, depending on the layer, so only the mean of many is a prediction. A state's shares are as the DFT code divides it among the atoms, and another division would give other shares.", "zero_of_the_shifts": "The blank only adds HfO₂ to HfO₂, which should shift nothing, yet its vacuum step lies 0.26 ± 0.05 V from that of the stack with no layer, for an unknown cause. So the zero of these shifts is unsure by about that much, and those from the blank were mostly more negative than the measured ones.", "threshold_shift_of_all_cells_V": {"mean": -0.996, "standard_error": 0.079, "cells": 126, "mean_from_the_stack_with_no_layer": -0.726}, "r2SCAN": {"vacuum_step_hafnia_less_silica_eV": -0.233, "slab_gap_eV": 4.116, "highest_filled_state_shares": {"O": 0.95, "Si": 0.0, "Hf": 0.05, "Li": 0.0, "Pb": 0.01}, "lowest_empty_state_shares": {"O": 0.47, "Si": 0.06, "Hf": 0.43, "Li": 0.04, "Pb": 0.0}, "threshold_shift_V": -1.385, "largest_force_left_eV_per_angstrom": 0.099, "dopants": {"Li": {"effective_coordination_number": 3.41, "oxygen_bond_angstrom": 1.991, "share_of_its_oxygens_on_Si": 0.6, "share_of_its_oxygens_on_Hf": 0.55}, "Pb": {"effective_coordination_number": 4.36, "oxygen_bond_angstrom": 2.384, "share_of_its_oxygens_on_Si": 0.8, "share_of_its_oxygens_on_Hf": 0.4}}, "Si_O_Si_bridges": 40, "oxygens_on_one_Si": 16, "O_O_bonds": 0}, "structure_from_the_learned_potentials": {"cell_angstrom": [10.5, 10.5, 28.0], "elements": "O O O O O O Si Si O Si Si O Si Si O O O Si O O O O O Si O Si O O O O O O Si O O Si Si Si O Si O O O O Si O O O Si O O Si Si Si O Si O O O Si O Si O O O Si O O O Si O O O Hf O Hf O O Hf O O O O O Hf Hf O O O O O O Hf O Hf O O O O Hf O O O O O O Hf Hf Hf Hf O O Hf O O O Hf Hf O O O Hf O O O Hf Hf Hf O Hf O O O Hf Hf O O Hf O O O O O Hf Li O O Li Li Li Li Pb O Pb O O Li", "tags": "0100101101011100000011111000011001011101100101010000111000100011111111112112211222121222121121121111222111121211222221222121222221211211121121111111111111111", "positions_angstrom": [[6.141, 8.973, 7.424], [1.818, 2.287, 14.764], [9.391, 1.949, 9.184], [10.166, 5.298, 6.378], [0.789, 7.846, 10.071], [6.963, 2.756, 8.537], [8.348, 3.191, 9.259], [2.087, 9.248, 12.673], [1.742, 6.793, 5.606], [4.51, 8.875, 10.635], [8.683, 5.002, 6.984], [9.047, 0.39, 11.321], [7.149, 4.195, 11.874], [5.677, 10.165, 12.951], [5.403, 3.307, 6.579], [3.148, 7.397, 7.783], [1.824, 9.548, 8.107], [3.17, 6.574, 6.378], [3.683, 3.306, 8.557], [4.172, 9.455, 9.174], [5.777, 9.486, 11.447], [9.754, 1.448, 13.701], [9.584, 7.353, 12.275], [3.287, 3.386, 10.117], [4.801, 7.288, 10.407], [0.199, 6.823, 6.128], [8.494, 9.266, 6.7], [4.538, 7.1, 5.65], [6.724, 8.22, 5.129], [4.446, 2.467, 10.81], [3.797, 3.389, 13.19], [7.877, 6.436, 6.763], [0.592, 8.653, 8.694], [1.844, 2.996, 10.58], [10.077, 9.801, 9.178], [9.052, 0.406, 9.68], [0.503, 7.088, 11.47], [7.725, 7.039, 17.321], [7.638, 0.006, 8.938], [9.387, 7.873, 13.866], [5.17, 9.134, 14.093], [3.407, 5.007, 6.63], [8.854, 4.558, 8.558], [0.823, 5.571, 11.225], [5.357, 8.448, 6.067], [7.961, 4.926, 13.001], [4.016, 9.436, 6.409], [4.619, 0.912, 12.924], [8.147, 7.855, 5.918], [7.968, 3.675, 6.299], [6.979, 1.038, 6.591], [7.304, 10.127, 7.412], [4.766, 2.397, 12.374], [5.034, 5.739, 10.044], [7.089, 0.246, 13.423], [4.506, 4.257, 7.546], [0.11, 7.644, 7.53], [5.345, 5.358, 8.459], [7.856, 7.574, 14.206], [3.329, 9.028, 7.858], [9.567, 7.525, 5.15], [6.842, 2.643, 6.927], [8.148, 3.45, 10.833], [9.544, 9.5, 13.768], [3.264, 9.266, 11.577], [9.913, 0.167, 12.699], [3.691, 4.964, 10.558], [2.46, 9.52, 14.203], [6.271, 5.279, 11.014], [2.628, 3.593, 14.322], [1.591, 7.683, 12.548], [0.93, 10.31, 12.216], [10.385, 3.518, 22.869], [3.68, 8.722, 15.544], [9.076, 0.707, 16.687], [10.383, 10.208, 21.344], [5.133, 9.09, 21.056], [6.249, 6.866, 16.571], [5.303, 6.454, 18.803], [5.132, 6.368, 20.857], [5.134, 3.838, 21.047], [6.881, 3.518, 22.867], [4.94, 4.838, 17.43], [8.633, 9.093, 21.051], [5.041, 0.527, 18.464], [6.883, 4.956, 21.337], [10.386, 6.324, 22.809], [10.381, 1.074, 22.821], [6.428, 1.951, 17.821], [1.632, 9.088, 21.052], [0.122, 5.254, 19.264], [3.214, 4.994, 19.225], [1.632, 7.616, 22.441], [2.054, 7.962, 16.583], [5.196, 5.406, 15.532], [8.634, 3.843, 21.055], [10.47, 7.469, 15.0], [1.099, 2.745, 17.732], [8.781, 3.042, 18.31], [0.242, 8.752, 16.716], [5.141, 1.117, 20.86], [8.633, 6.37, 20.854], [3.38, 8.764, 22.871], [6.907, 10.358, 19.17], [4.741, 9.908, 16.851], [1.149, 0.136, 16.78], [2.991, 3.853, 17.616], [1.633, 2.369, 22.446], [7.004, 3.82, 17.603], [5.132, 7.617, 22.444], [0.286, 7.979, 18.528], [6.75, 4.157, 15.59], [10.385, 4.954, 21.338], [3.384, 6.321, 22.813], [1.638, 6.365, 20.855], [10.381, 8.765, 22.868], [3.383, 10.202, 21.343], [0.055, 1.716, 15.594], [6.882, 6.324, 22.812], [6.883, 8.766, 22.87], [8.634, 1.123, 20.86], [1.689, 0.913, 18.62], [1.635, 3.836, 21.051], [9.808, 3.513, 15.71], [3.384, 3.515, 22.868], [3.384, 4.954, 21.338], [8.632, 7.62, 22.439], [5.135, 2.37, 22.442], [3.386, 1.073, 22.812], [8.486, 1.037, 18.593], [1.629, 1.116, 20.863], [8.702, 8.235, 16.899], [3.969, 6.836, 14.933], [6.883, 10.208, 21.345], [10.207, 4.371, 17.577], [10.315, 0.241, 19.168], [6.643, 4.854, 19.241], [8.634, 2.37, 22.446], [3.257, 10.286, 19.226], [1.535, 5.322, 17.102], [6.888, 1.076, 22.82], [1.747, 4.806, 13.774], [3.656, 7.473, 18.626], [1.805, 6.685, 18.708], [8.928, 7.728, 19.545], [3.567, 4.041, 15.606], [6.292, 2.974, 12.567], [1.616, 6.342, 15.137], [7.592, 6.724, 12.546], [8.424, 4.688, 14.815], [7.746, 1.912, 13.508], [7.149, 9.616, 15.464], [7.105, 7.434, 18.779], [0.294, 3.623, 12.018], [3.565, 2.031, 18.155], [8.49, 5.576, 17.208], [2.544, 5.624, 12.189]]}, "structure_after_r2SCAN": {"cell_angstrom": [10.5, 10.5, 28.0], "elements": "O O O O O O Si Si O Si Si O Si Si O O O Si O O O O O Si O Si O O O O O O Si O O Si Si Si O Si O O O O Si O O O Si O O Si Si Si O Si O O O Si O Si O O O Si O O O Si O O O Hf O Hf O O Hf O O O O O Hf Hf O O O O O O Hf O Hf O O O O Hf O O O O O O Hf Hf Hf Hf O O Hf O O O Hf Hf O O O Hf O O O Hf Hf Hf O Hf O O O Hf Hf O O Hf O O O O O Hf Li O O Li Li Li Li Pb O Pb O O Li", "tags": "0100101101011100000011111000011001011101100101010000111000100011111111112112211222121222121121121111222111121211222221222121222221211211121121111111111111111", "positions_angstrom": [[6.141, 8.973, 7.424], [1.9, 2.041, 14.568], [9.391, 1.949, 9.184], [10.166, 5.298, 6.378], [0.806, 7.797, 10.027], [6.963, 2.756, 8.537], [8.352, 3.189, 9.254], [2.105, 9.104, 12.617], [1.742, 6.793, 5.606], [4.544, 8.827, 10.608], [8.683, 5.002, 6.984], [9.05, 0.331, 11.303], [7.185, 4.153, 11.882], [5.733, 10.047, 12.912], [5.403, 3.307, 6.579], [3.148, 7.397, 7.783], [1.824, 9.548, 8.107], [3.17, 6.574, 6.378], [3.683, 3.306, 8.557], [4.172, 9.455, 9.174], [5.836, 9.41, 11.39], [9.824, 1.31, 13.628], [9.602, 7.243, 12.168], [3.353, 3.312, 10.132], [4.812, 7.244, 10.362], [0.199, 6.823, 6.128], [8.494, 9.266, 6.7], [4.538, 7.1, 5.65], [6.724, 8.22, 5.129], [4.577, 2.408, 10.734], [3.897, 3.3, 13.094], [7.877, 6.436, 6.763], [0.592, 8.653, 8.694], [1.951, 2.857, 10.655], [10.077, 9.801, 9.178], [9.052, 0.401, 9.673], [0.526, 6.972, 11.386], [7.786, 6.75, 17.164], [7.638, 0.006, 8.938], [9.411, 7.737, 13.766], [5.175, 8.994, 14.002], [3.407, 5.007, 6.63], [8.854, 4.558, 8.558], [0.844, 5.458, 11.121], [5.357, 8.448, 6.067], [7.972, 4.906, 13.007], [4.016, 9.436, 6.409], [4.698, 0.816, 12.854], [8.147, 7.855, 5.918], [7.968, 3.675, 6.299], [6.979, 1.038, 6.591], [7.304, 10.127, 7.412], [4.871, 2.293, 12.303], [5.049, 5.693, 10.055], [7.139, 0.112, 13.416], [4.506, 4.257, 7.546], [0.11, 7.644, 7.53], [5.345, 5.358, 8.459], [7.863, 7.522, 14.072], [3.329, 9.028, 7.858], [9.567, 7.525, 5.15], [6.842, 2.643, 6.927], [8.182, 3.455, 10.819], [9.644, 9.357, 13.71], [3.312, 9.18, 11.566], [9.958, 0.036, 12.638], [3.724, 4.899, 10.578], [2.459, 9.332, 14.155], [6.283, 5.235, 11.031], [2.68, 3.383, 14.191], [1.638, 7.532, 12.457], [0.959, 10.161, 12.116], [10.458, 3.219, 22.715], [3.717, 8.471, 15.439], [9.202, 0.392, 16.552], [10.456, 9.909, 21.19], [5.207, 8.791, 20.902], [6.336, 6.556, 16.391], [5.357, 6.145, 18.653], [5.206, 6.069, 20.703], [5.207, 3.539, 20.893], [6.955, 3.22, 22.712], [5.009, 4.552, 17.27], [8.706, 8.794, 20.897], [5.114, 0.256, 18.345], [6.956, 4.658, 21.183], [10.459, 6.025, 22.655], [10.454, 0.776, 22.667], [6.502, 1.652, 17.66], [1.706, 8.789, 20.898], [0.19, 4.965, 19.121], [3.301, 4.722, 19.075], [1.706, 7.317, 22.287], [2.071, 7.688, 16.453], [5.26, 5.121, 15.373], [8.707, 3.544, 20.901], [10.479, 7.247, 14.873], [1.171, 2.462, 17.558], [8.856, 2.743, 18.161], [0.28, 8.521, 16.613], [5.214, 0.818, 20.706], [8.706, 6.072, 20.7], [3.454, 8.465, 22.717], [6.986, 10.07, 19.017], [4.788, 9.62, 16.751], [1.274, -0.125, 16.66], [3.062, 3.58, 17.484], [1.706, 2.07, 22.292], [7.068, 3.514, 17.449], [5.206, 7.318, 22.29], [0.326, 7.691, 18.4], [6.802, 3.85, 15.443], [10.459, 4.656, 21.184], [3.457, 6.023, 22.659], [1.711, 6.066, 20.701], [10.455, 8.467, 22.714], [3.456, 9.904, 21.189], [0.181, 1.472, 15.508], [6.956, 6.026, 22.658], [6.957, 8.468, 22.716], [8.708, 0.824, 20.706], [1.78, 0.648, 18.49], [1.708, 3.537, 20.897], [9.881, 3.248, 15.583], [3.458, 3.217, 22.714], [3.458, 4.655, 21.184], [8.706, 7.322, 22.285], [5.208, 2.072, 22.288], [3.459, 0.775, 22.658], [8.571, 0.745, 18.461], [1.703, 0.817, 20.709], [8.749, 7.968, 16.768], [4.044, 6.593, 14.808], [6.957, 9.91, 21.191], [10.278, 4.091, 17.445], [10.395, -0.057, 19.016], [6.713, 4.547, 19.082], [8.707, 2.071, 22.292], [3.327, 10.005, 19.083], [1.6, 5.05, 16.962], [6.961, 0.777, 22.666], [1.768, 4.592, 13.669], [3.728, 7.186, 18.454], [1.865, 6.416, 18.555], [8.974, 7.438, 19.402], [3.594, 3.796, 15.492], [6.383, 2.881, 12.538], [1.631, 6.108, 15.074], [7.586, 6.677, 12.448], [8.504, 4.504, 14.792], [7.819, 1.779, 13.548], [7.174, 9.424, 15.434], [7.168, 7.119, 18.627], [0.326, 3.52, 11.989], [3.639, 1.765, 18.041], [8.569, 5.294, 17.027], [2.544, 5.556, 12.161]]}, "run_times": ["melt and quench of 2 cells with the learned potential PET-MAD, 64 runs (157 atoms): 3,296 to 5,521 s each on 4 vCPUs (AMD EPYC, Intel Xeon).", "r²SCAN relaxation, 126 runs (157 atoms): 100 to 691 s each on 16 vCPUs (AMD EPYC, Intel Xeon).", "HSE06 single point, 4 runs (157 atoms): 333 to 671 s each on 16 vCPUs (AMD EPYC, Intel Xeon)."]}